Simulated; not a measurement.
{"reaction": "PH2I → PH2 + I", "what": "Loss of I from iodophosphine as a radical, in the gas", "about": "Each species is calculated as one uncharged molecule in vacuum, in its lowest form found, whatever its form in a real solid, liquid or vapour. Molecules are chosen to fill series, and some have never been made.", "series": ["Loss of I from MH2I as a radical, in the gas", "Loss of X from PH2X as a radical, in the gas", "Loss of I from PIZ2 as a radical, in the gas"], "method": {"program": "The DFT code, in Gaussian basis sets, with all electrons and scalar relativity (X2C).", "structures": "Shapes, conformers and spins were searched with the learned potential OrbMol-v2. The lowest few of each spin were then relaxed in PBE0-D3(BJ), which also gave the harmonic vibrations. That used x2c-TZVPPall on C and H, and the energies' basis on other atoms.", "energies": "Single points on those structures, each with a search for lower electronic states, in x2c-TZVPPall (quadruple zeta from K on) with added diffuse functions, and with no counterpoise correction. Open shells are unrestricted, and so is a singlet where that lowers it. Each species has the spin that is lowest in ωB97M-V, which is the main method. ωB97M(2) is a double hybrid.", "CCSD(T)": "On restricted Hartree–Fock orbitals, in x2c-TZVPPall, plus MP2's change on going to x2c-QZVPPall with added diffuse functions. Hf to Hg instead have cc-pwCVTZ-PP and cc-pwCVQZ-PP, with core potentials. The valence is correlated, with any shells just under it, and the rest is frozen. It isn't extrapolated to a complete basis.", "thermal_terms": "An ideal gas at 1 bar, of rigid rotors with PBE0-D3(BJ)'s unscaled harmonic vibrations. The entropy of modes under about 100 cm⁻¹ is damped by Grimme's formula. Only one conformer counts, so entropies and free energies of floppy molecules are rough. All the methods share these terms, and the spin–orbit shift.", "charges_and_bond_orders": "Intrinsic charges and spin populations come from the DFT code's own form of intrinsic atomic orbitals, and bond orders are Wiberg–Mayer indices in similar orbitals.", "spin_orbit_coupling": "Its shift is that of self-consistent two-component PBE0, in a triple-zeta basis with spin–orbit core potentials on heavy atoms. A light degenerate radical has its first-order lowering instead, and a free F, Cl or Br atom has its hydride's shift plus that lowering (an atom's from the DFT code's built-in PBE atom)."}, "check_against_measurements": "On 36 measured main-group bond enthalpies (nearly all to H, halogens or alkyls, and none of them to Ga or In), ωB97M-V is off by a mean of 10 kJ/mol (3.1%), and passes the marks that were set beforehand. Its changes between like molecules are 18% off, and 40 of the 40 clear ones have the right sign. The other methods' mean errors are PBE0-D3(BJ) 4.7% on 39, r²SCAN-D4 5.4% on 39, ωB97M(2) 3.3%, CCSD(T) 3.3% on 38. Cases that the two ωB97M functionals were probably fitted to don't count for those.", "check_of_the_search": "Of 139 random reactions that were searched again, with 2.5 times the effort and other random starts, 0 of 263 species and 2 of 32 saddles came out over 4 kJ/mol lower. The largest fall in a barrier was 41 kJ/mol (13%). The reaction enthalpies moved by a mean of 0.1 kJ/mol (0.04%). That leaves out 1 whose repeat hadn't ended.", "products_less_reactants": {"enthalpy_at_298_K_kJ_per_mol": {"ωB97M-V": 204.5, "PBE0-D3(BJ)": 212.2, "r²SCAN-D4": 203.4, "ωB97M(2)": 211.5, "CCSD(T)": 205.0}, "agreement": "The 5 values agree on its sign. They span 9 kJ/mol, or 4% of ωB97M-V's.", "its_parts_kJ_per_mol": {"ωB97M-V electronic energy": 241.6, "spin–orbit shift": -30.7, "PBE0-D3(BJ) zero-point energy": -11.2, "heating to 298 K": 4.8}, "PBE0-D3(BJ)_entropy_at_298_K_J_per_mol_K": 118, "ωB97M-V_Gibbs_energy_at_1_bar_kJ_per_mol": {"298 K": 169, "500 K": 145, "700 K": 121}, "D3(BJ)_dispersion's_part_of_PBE0's_value_kJ_per_mol": 5.7}, "the_broken_bond_in_PBE0-D3(BJ)": {"ligand": "I", "distances_Å": {"P–I": 2.447}, "bond_order": 1.0, "relaxed_force_constant_N_per_m": 182, "ligand's_intrinsic_charge_e": -0.12, "ligand's_Bader_charge_e": -0.19, "electronic_energy_to_part_the_unrelaxed_fragments_kJ_per_mol": 249, "their_relaxation_afterwards_kJ_per_mol": {"the rest": 0, "the ligand": 0}}, "ceilings_on_the_rate": {"method": "A rough ceiling, as no path was searched: the equilibrium constant, times the rate at which the two products would rejoin if every collision of hard spheres 5 Å across did so, and at most kT/h. A barrier to rejoining, a change of spin or the need to line up makes the real rate lower, perhaps by powers of ten. It's the forward rate alone, in the high-pressure limit, so a small molecule at a reactor's pressure can be far slower, and a surface far faster. The rates aren't checked against measurements, and an error of 10 kJ/mol changes one 8-fold at 300 °C. The methods share their entropies, whose error can be tenfold too, and isn't in the spread.", "200 °C": {"log10_of_the_rate_per_s": {"ωB97M-V": -6.5, "PBE0-D3(BJ)": -7.4, "r²SCAN-D4": -6.4, "ωB97M(2)": -7.3, "CCSD(T)": -6.6}, "spread_across_methods_in_powers_of_ten": 1.0, "in_ωB97M-V": {"set_by": "the products' parting", "ΔH_kJ_per_mol": 205, "log10_of_the_prefactor_of_exp(−ΔH/RT)_per_s": 16.1}}, "300 °C": {"log10_of_the_rate_per_s": {"ωB97M-V": -2.6, "PBE0-D3(BJ)": -3.3, "r²SCAN-D4": -2.5, "ωB97M(2)": -3.3, "CCSD(T)": -2.7}, "spread_across_methods_in_powers_of_ten": 0.8, "in_ωB97M-V": {"set_by": "the products' parting", "ΔH_kJ_per_mol": 205, "log10_of_the_prefactor_of_exp(−ΔH/RT)_per_s": 16.1}}, "400 °C": {"log10_of_the_rate_per_s": {"ωB97M-V": 0.1, "PBE0-D3(BJ)": -0.5, "r²SCAN-D4": 0.2, "ωB97M(2)": -0.4, "CCSD(T)": 0.1}, "spread_across_methods_in_powers_of_ten": 0.7, "in_ωB97M-V": {"set_by": "the products' parting", "ΔH_kJ_per_mol": 205, "log10_of_the_prefactor_of_exp(−ΔH/RT)_per_s": 16.1}}}, "species": [{"species": "PH2I", "name": "iodophosphine", "formula": "H2IP", "spin": "singlet", "starts_relaxed": {"by the learned potential": 16, "by DFT, until clearly higher": 3}, "in_PBE0-D3(BJ)": {"bonds_to_the_centre": [{"ligand": "H", "count": 2, "distances_Å": {"P–H": 1.42}, "bond_order": 0.98, "relaxed_force_constant_N_per_m": 331, "ligand's_intrinsic_charge_e": 0.02}, {"ligand": "I", "count": 1, "distances_Å": {"P–I": 2.447}, "bond_order": 1.0, "relaxed_force_constant_N_per_m": 182, "ligand's_intrinsic_charge_e": -0.12}], "angles_degrees": {"H–P–H": [92], "H–P–I": [96]}, "centre's_charge_e": {"intrinsic": 0.08, "Bader": 1.19}, "dipole_moment_D": 1.25, "highest_filled_level_eV": -7.23, "orbital_gap_eV": 5.37, "zero_point_energy_kJ_per_mol": 46.5, "entropy_at_298_K_J_per_mol_K": 276, "strongest_harmonic_infrared_bands_[cm⁻¹,km/mol]": [[349, 12], [762, 25], [1106, 12], [2399, 26], [2410, 27]], "atoms_Å": "P 0.000 0.000 0.000; H 1.259 0.655 0.049; H -0.383 0.712 -1.167; I 0.811 -1.980 -1.187"}}, {"species": "PH2", "name": "phosphorus dihydride", "formula": "H2P", "spin": "doublet", "⟨S²⟩_in_ωB97M-V": 0.753, "starts_relaxed": {"by the learned potential": 8, "by DFT, until clearly higher": 3}, "in_PBE0-D3(BJ)": {"bonds_to_the_centre": [{"ligand": "H", "count": 2, "distances_Å": {"P–H": 1.423}, "bond_order": 1.0, "relaxed_force_constant_N_per_m": 329, "ligand's_intrinsic_charge_e": 0.01}], "angles_degrees": {"H–P–H": [91]}, "centre's_charge_e": {"intrinsic": -0.02, "Bader": 1.03}, "centre's_intrinsic_spin_population": 1.05, "dipole_moment_D": 0.58, "highest_filled_level_eV": -7.24, "orbital_gap_eV": 4.13, "zero_point_energy_kJ_per_mol": 35.3, "entropy_at_298_K_J_per_mol_K": 213, "strongest_harmonic_infrared_bands_[cm⁻¹,km/mol]": [[1116, 17], [2388, 48], [2398, 57]], "atoms_Å": "P 0.000 0.000 0.000; H -0.328 -0.285 1.355; H 1.155 -0.830 0.067"}}, {"species": "I", "name": "iodine atom", "formula": "I", "smiles": "[I]", "spin": "doublet", "⟨S²⟩_in_ωB97M-V": 0.753}], "run_times": ["search over shapes, conformers and spins, with the learned potential OrbMol-v2, 2 runs (3 to 4 atoms): 6 to 13 s each on 4 vCPUs (AMD EPYC).", "PBE0-D3(BJ) relaxations and vibrations, in the DFT code, 3 runs (1 to 4 atoms): 6 to 78 s each on 4 vCPUs (AMD EPYC).", "single points in four functionals, with PBE0's charges and bond orders, in the DFT code, 3 runs (1 to 4 atoms): 7 to 37 s each on 4 vCPUs (AMD EPYC).", "PBE0 single points without and with spin–orbit coupling, in the DFT code, 3 runs (1 to 4 atoms): 4 to 13 s each on 4 vCPUs (AMD EPYC).", "CCSD(T) in a triple-zeta basis, and MP2 in a quadruple-zeta one, in the DFT code, 3 runs (1 to 4 atoms): 4 to 12 s each on 4 vCPUs (AMD EPYC).", "PBE0-D3(BJ) single points of the two unrelaxed fragments, in the DFT code (3 atoms): 6 s on 4 vCPUs (AMD EPYC)."]}